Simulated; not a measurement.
{"formula": "Cs2AgBaBr5", "space_group": "Cmc2_1", "property": "Bader charges", "method": {"name": "r²SCAN+rVV10, with Bader's analysis of the density", "program": "our DFT code", "known_error": "In our tests on over 100 crystals, our DFT code's and VASP's mean charges of an element differed by 0.01 e in the median, and by about 0.3 e at most, in perchlorates, where our DFT code's match a calculation with all the electrons."}, "notes": ["Sites are numbered by element in the order of the structure's list, and are given only where an element's atoms differ by 0.05 e or more.", "A Bader charge is not an oxidation state: in a salt it's usually smaller, and in an alloy it also counts how the atoms share the space.", "Our own script averages the atoms' charges, and gives any maximum of the density on a bond between two like atoms of a non-metal or metalloid to those atoms.", "The remaining notes are on the crystal's structure and ground state.", "r²SCAN+rVV10 puts Cu's and Ag's filled d levels too high, so such a compound's gap is typically 1 to 2 eV too narrow, and can close."], "structure": {"cell": {"a": 4.776, "b": 19.835, "c": 14.478}, "sites": [["Cs", "4a", 0, 0.1115, 0], ["Cs", "4a", 0, 0.1269, 0.3517], ["Ag", "4a", 0, 0.4614, 0.273], ["Ba", "4a", 0, 0.1869, 0.6629], ["Br", "4a", 0, 0.0246, 0.686], ["Br", "4a", 0, 0.2959, 0.0176], ["Br", "4a", 0, 0.319, 0.3153], ["Br", "4a", 0, 0.3447, 0.6755], ["Br", "4a", 0, 0.4878, 0.9407]], "relaxed_in": "r²SCAN+rVV10", "starting_structure": "a calculated one from the Alexandria database"}, "values": {"mean_charges_e": {"Cs": 0.84, "Ag": 0.44, "Ba": 1.55, "Br": -0.73}, "charges_of_unlike_sites_e": {"Br1": -0.63, "Br2": -0.8, "Br3": -0.75, "Br4": -0.8, "Br5": -0.69}, "mean_basin_volumes_Å3": {"Cs": 38.1, "Ag": 24.6, "Ba": 28.4, "Br": 42.6}}, "ground_state": {"method": "r²SCAN+rVV10", "program": "our DFT code", "energy_above_hull_meV_per_atom": 41, "magnetic_order": "none"}, "run_times": {"this_property": ["Our DFT code, r²SCAN+rVV10 single point with Bader charges (18 atoms, 81 k-points): 42 s on 16 vCPUs (Intel Xeon)."]}}